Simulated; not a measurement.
{"formula": "TlAgTeO3", "space_group": "Iba2", "property": "Bader charges", "method": {"name": "r²SCAN+rVV10, with Bader's analysis of the density", "program": "our DFT code", "known_error": "In our tests on over 100 crystals, our DFT code's and VASP's mean charges of an element differed by 0.01 e in the median, and by about 0.3 e at most, in perchlorates, where our DFT code's match a calculation with all the electrons."}, "notes": ["A Bader charge is not an oxidation state: in a salt it's usually smaller, and in an alloy it also counts how the atoms share the space.", "Our own script averages the atoms' charges, and gives any maximum of the density on a bond between two like atoms of a non-metal or metalloid to those atoms.", "The values leave out spin–orbit coupling.", "The remaining notes are on the crystal's structure and ground state.", "r²SCAN+rVV10 puts Cu's and Ag's filled d levels too high, so such a compound's gap is typically 0.8 to 1.5 eV too narrow, and can close.", "With spin–orbit coupling a gap in r²SCAN+rVV10 is usually too narrow, so it needn't be nearer the real one than the gap without."], "caution": "The crystal's structure or ground state is in some doubt; see the notes after the results.", "values": {"mean_charges_e": {"Tl": 0.73, "Ag": 0.64, "Te": 2.24, "O": -1.2}, "mean_basin_volumes_Å3": {"Tl": 25.0, "Ag": 18.4, "Te": 19.4, "O": 13.8}}, "structure": {"cell": {"a": 11.119, "b": 14.885, "c": 5.036}, "sites": [["Tl", "8c", 0.1172, 0.0915, 0], ["Ag", "8c", 0.1138, 0.2385, 0.4719], ["Te", "8c", 0.133, 0.3961, 0.9539], ["O", "8c", 0.1082, 0.2721, -0.0046], ["O", "8c", 0.1532, 0.3941, 0.5825], ["O", "8c", 0.2019, 0.0995, 0.536]], "relaxed_in": "r²SCAN+rVV10", "starting_structure": "a calculated one from the Materials Project"}, "ground_state": {"method": "r²SCAN+rVV10", "program": "our DFT code", "energy_above_hull_meV_per_atom": 50, "magnetic_order": "none"}, "notes_on_the_results": {"notes": ["The remaining notes are on the crystal's structure and ground state.", "The ground state's band edges weren't searched for again with spin–orbit coupling, so its gap with that may be too wide."]}, "run_times": {"this_property": ["Our DFT code, r²SCAN+rVV10 single point with Bader charges (24 atoms, 96 k-points): 31 s on 16 vCPUs (AMD EPYC)."]}}